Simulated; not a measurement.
{"formula": "La4Re6O19", "space_group": "I23", "property": "Bader charges", "method": {"name": "r²SCAN, with Bader's analysis of the density", "program": "our DFT code", "known_error": "In our tests on over 100 crystals, our DFT code's and VASP's mean charges of an element differed by 0.01 e in the median, and by about 0.3 e at most, in perchlorates, where our DFT code's match a calculation with all the electrons."}, "notes": ["Sites are numbered by element in the order of the structure's list, and are given only where an element's atoms differ by 0.05 e or more.", "A Bader charge is not an oxidation state: in a salt it's usually smaller, and in an alloy it also counts how the atoms share the space.", "Our own script averages the atoms' charges, and gives any maximum of the density on a bond between two like atoms of a non-metal or metalloid to those atoms.", "Electrons between the atoms, as in an electride, count as an atom's unless the density has a maximum there.", "The values leave out spin–orbit coupling.", "The remaining notes are on the crystal's structure and ground state.", "Without a U, r²SCAN can turn an insulating oxide or halide with moments into a metal.", "The magnetic orders were compared without spin–orbit coupling, which is strong on Re, and can change which is lowest.", "r²SCAN can give a metal moments that are too large, or that the real one lacks, and can choose the wrong order."], "values": {"mean_charges_e": {"La": 2.24, "Re": 2.27, "O": -1.19}, "charges_of_unlike_sites_e": {"O1": -1.35, "O2": -1.16, "O3": -1.19}, "mean_basin_volumes_Å3": {"La": 18.6, "Re": 10.2, "O": 12.4}}, "structure": {"cell": {"a": 9.054}, "sites": [["La", "8c", 0.1586, 0.1586, 0.1586], ["Re", "12e", 0.3676, 0.5, 0], ["O", "2a", 0, 0, 0], ["O", "12d", 0.3225, 0, 0], ["O", "24f", 0.0198, 0.3436, 0.7161]], "relaxed_in": "r²SCAN", "starting_structure": "a calculated one from the Materials Project"}, "ground_state": {"method": "r²SCAN", "program": "our DFT code", "energy_above_hull_meV_per_atom": 0, "magnetic_order": "antiferromagnetic"}, "run_times": {"this_property": ["Our DFT code, r²SCAN single point with Bader charges (29 atoms, 256 k-points, spin-polarised): 3.0 min on 16 vCPUs (AMD EPYC)."]}}